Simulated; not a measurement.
{"formula": "Ba2Pd3ZnSb4", "space_group": "P-4m2", "property": "band gap", "method": {"name": "HSE06, without phonons or spin–orbit coupling, but for the values that name the coupling", "program": "dft", "known_error": "In our tests HSE06 closed several narrow gaps, of up to 0.3 eV, and an optical one of 0.75 eV. A zero can also be false where the real crystal has a lower symmetry."}, "values": {"band_gap_eV": 0.0, "band_gap_with_spin_orbit_eV": 0.0}, "structure": {"cell": {"a": 4.726, "c": 10.918}, "sites": [["Ba", "2g", 0, 0.5, 0.2475], ["Pd", "1a", 0, 0, 0], ["Pd", "2g", 0, 0.5, 0.6213], ["Zn", "1b", 0.5, 0.5, 0], ["Sb", "1c", 0.5, 0.5, 0.5], ["Sb", "1d", 0, 0, 0.5], ["Sb", "2g", 0, 0.5, 0.869]], "relaxed_in": "r²SCAN+rVV10", "starting_structure": "a calculated one from the Alexandria database"}, "ground_state": {"method": "r²SCAN+rVV10", "program": "dft", "energy_above_hull_meV_per_atom": 32, "band_gap_eV": 0.0, "band_gap_with_spin_orbit_eV": 0.0, "magnetic_order": "none"}, "notes_on_the_results": {"notes": ["When HSE06 is made self-consistent with spin–orbit coupling, there is still no gap."]}, "run_times": {"this_property": ["HSE06 single point with band energies (10 atoms, 64 k-points, bands at 4 k-points): 54 s on 16 vCPUs (AMD EPYC).", "r²SCAN+SOC single point with band energies (10 atoms, 100 k-points, with a search for the band edges over many further k-points): 16 s on 16 vCPUs (AMD EPYC).", "HSE06+SOC single point (10 atoms, 64 k-points): 3.9 min on 16 vCPUs (AMD EPYC).", "r²SCAN single point, 2 runs (10 atoms): 9 s (75 k-points) and 27 s (384 k-points) on 4 vCPUs (AMD EPYC).", "r²SCAN single point with band energies (10 atoms, 196 k-points, bands at 101 k-points): 15 s on 16 vCPUs (AMD EPYC).", "Together these used 87 vCPU-minutes."]}}